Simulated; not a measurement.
{"formula": "C2H10Br2N4OS2", "space_group": "P2/c", "property": "relaxed structure and formation energy", "method": {"name": "r²SCAN+rVV10", "program": "dft", "known_error": "On molecular and organic crystals with hydrogen in our tests, none with a Hubbard U, it put 14 formation energies 0.1 eV per atom below their measured enthalpies, and made volumes 5% too small, on average. Its competing phases and elements may have used any of our builds. Put on one zero, their energies agreed within 0.13 meV per atom in nine of ten, but about one magnetic run in fifty ended in another state."}, "notes": ["The hull is built from a list of measured and predicted phases of these elements, in the same method. Most of those were relaxed by a learned potential and then loosely by DFT, which in a few left the potential's cell as it was.", "The formation energy leaves out zero-point energy, which matters with so much hydrogen, and in our tests those of compounds rich in N–H bonds lay 0.06 to 0.19 eV per atom below their measured enthalpies.", "The cohesive energy is relative to free atoms, and not to free molecules.", "An organic compound can lie far above the hull and still keep, since its bonds change only over high barriers.", "The groups are judged by their atoms' distances, and leave out bonds to metals.", "A label such as H1 counts that element's sites, in the structure's order.", "The formation energy is relative to graphite, H₂ molecules, O₂ molecules, N₂ molecules, orthorhombic S₈ and solid Br₂.", "Our list of phases has no other structure of this formula, so none was compared.", "In a crystal of molecules, the gap in r²SCAN+rVV10 was typically 35 to 45% narrower than by G₀W₀ in our tests."], "structure": {"cell": {"a": 8.607, "b": 4.92, "c": 12.242, "beta": 99.13}, "sites": [["C", "4g", 0.3205, 0.0896, 0.1458], ["H", "4g", 0.0624, 0.3399, 0.8035], ["H", "4g", 0.0967, 0.0313, 0.1732], ["H", "4g", 0.1224, 0.2779, 0.073], ["H", "4g", 0.3732, 0.3593, 0.0348], ["H", "4g", 0.4628, 0.1796, 0.3952], ["O", "2e", 0, 0.7816, 0.25], ["N", "4g", 0.1698, 0.1425, 0.1319], ["N", "4g", 0.4192, 0.2157, 0.0922], ["S", "4g", 0.3814, 0.1694, 0.7454], ["Br", "4g", 0.2027, 0.3625, 0.4267]], "relaxed_in": "r²SCAN+rVV10", "before_relaxation": {"source": "a measured one from the Crystallography Open Database", "space_group": "P2/c", "cell": {"a": 8.639, "b": 5.044, "c": 12.382, "beta": 99.55}, "sites": [["C", "4g", 0.3194, 0.0908, 0.1466], ["H", "4g", 0.057, 0.338, 0.801], ["H", "4g", 0.1083, 0.0511, 0.1672], ["H", "4g", 0.1285, 0.2549, 0.0836], ["H", "4g", 0.3833, 0.3347, 0.0458], ["H", "4g", 0.4839, 0.1787, 0.3933], ["O", "2e", 0, 0.7817, 0.25], ["N", "4g", 0.168, 0.1377, 0.1307], ["N", "4g", 0.4176, 0.2159, 0.0936], ["S", "4g", 0.3817, 0.1601, 0.7456], ["Br", "4g", 0.2059, 0.3661, 0.427]]}}, "values": {"formation_energy_eV_per_atom": -0.416, "energy_above_hull_meV_per_atom": 95, "cohesive_energy_eV_per_atom": 3.75, "band_gap_eV": 3.52, "gap_is_direct": false, "least_direct_gap_eV": 3.57, "density_g_per_cm3": 2.14, "volume_Å3_per_atom": 12.19, "magnetic_order": "none", "covalent_groups_of_non_metals_per_formula_unit": {"C2H8N4S2": 1, "H2O": 1}, "dimensions_of_bonding": 0, "is_polar": false, "nearest_neighbours_Å": {"H–O": 0.98, "H–N": 1.02, "C–N": 1.31, "C–S": 1.78, "H–Br": 2.27}, "neighbours": {"C": "2 N at 1.31 Å (123° apart) and 1 S at 1.78 Å", "H1": "1 O at 0.98 Å, facing 1 Br at 2.30 Å (O–H···Br 178°)", "H2": "1 N at 1.03 Å, facing 1 O at 1.83 Å (N–H···O 168°)", "H3": "1 N at 1.02 Å, facing 1 Br at 2.68 Å (N–H···Br 142°)", "H4 and H5": "1 N at 1.02 to 1.03 Å, facing 1 Br at 2.27 to 2.50 Å (N–H···Br 144 to 162°)", "O": "2 H at 0.98 Å (105° apart)", "N1 and N2": "2 H at 1.02 to 1.03 Å (119° apart) and 1 C at 1.31 Å", "S": "1 C at 1.78 Å and 1 S at 2.03 Å (C–S–S 103°)", "Br": "2 H at 2.27 and 2.30 Å (103° apart)"}, "lowest_mixture_of_other_formulas": [{"formula": "NH4Br", "space_group": "P-43m", "share_of_atoms": 0.571, "formation_energy_eV_per_atom": -0.6, "structure_is_from": "the Materials Project"}, {"formula": "(NH4)2SO4", "space_group": "Pna2_1", "share_of_atoms": 0.179, "formation_energy_eV_per_atom": -0.92, "structure_is_from": "the Materials Project"}, {"formula": "C", "share_of_atoms": 0.095}, {"formula": "S", "share_of_atoms": 0.083}, {"formula": "N2", "space_group": "P4_2/mnm", "share_of_atoms": 0.071, "formation_energy_eV_per_atom": -0.047, "structure_is_from": "the Materials Project"}], "energy_above_that_mixture_meV_per_atom": 95}, "measured": ["Measured at 130 K: a = 8.639 Å, b = 5.044 Å, c = 12.382 Å and β = 99.55° (Biesiada et al., Dalton Transactions, 2014; COD 7028681). The relaxed volume is 3.8% smaller. In the measured cell, the relaxed fractional coordinates put every atom but H within 0.05 Å of its measured place, and every H within 0.20 Å. A measured place of H is often rough, above all where it was found with X-rays, which hardly see H and put it too near the atom that it is bonded to.", "Measured: volume 12.67 Å³/atom (130 K, diffraction)."], "notes_on_the_results": {"notes": ["DFT reaches this structure both by itself and after a learned potential has taken the relaxation's first steps. No distortion of lower symmetry was looked for, except any that an order of spins or orbitals brings, so the crystal may be unstable against one.", "The strongest bonds, judged by their lengths, form separate C₂H₈N₄S₂ and H₂O groups and single Br atoms, and the shortest contact between those is H–O at 1.83 Å. Between atoms other than H it is O–N at 2.84 Å.", "The relaxed crystal is itself among the listed phases, and the Materials Project or the COD lists a sample in its space group.", "No moments survive from a start with parallel spins.", "The band gap is indirect, from the zone-boundary point k = (0.5, 0.5, 0) to the zone-boundary point k = (0.5, 0, 0). The least direct gap lies at the zone-boundary point k = (0.5, 0, 0). Here k is in the reciprocal axes of the conventional cell."]}, "run_times": {"relaxation_and_ground_state": ["The learned potential PET-MAD, first guess at the structure, which DFT may not use (42 atoms): 20 s on 4 vCPUs (AMD EPYC).", "r²SCAN+rVV10 single point, 2 runs (42 atoms, 18 k-points, spin-polarised): 7 to 24 s each on 16 vCPUs.", "r²SCAN+rVV10 relaxation, 4 runs (42 atoms): from 11 s (80 k-points, 2 steps) to 18 s (18 k-points, 11 steps) on 16 vCPUs (AMD EPYC), summing to 56 s.", "r²SCAN+rVV10 single point with band energies, 3 runs (42 atoms, 24 k-points): from 10 s (bands at 10 k-points) to 16 s (bands at 61 k-points) on 16 vCPUs (AMD EPYC), summing to 38 s.", "Together these used 35 vCPU-minutes."]}}